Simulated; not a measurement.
{"formula": "Zn3Te2Se", "space_group": "Cc", "property": "electronic permittivity and Born charges", "method": {"name": "HSE06 perturbation theory, with the ions held, on the structure from r²SCAN+rVV10", "program": "dft", "known_error": "In our tests of HSE06 on 19 crystals without moments, the electronic permittivity was typically 2% from the measured one, and at worst 35% too low."}, "notes": ["Those differ slightly, which adds to the error of any difference between the runs, and can by itself fail a check.", "The indices and the reflectance, at normal incidence, hold well below the gap and above the vibrations, and the polarisability is by Clausius and Mossotti's relation. A single permittivity is a mean over directions, and the single index and the reflectance follow from the mean electronic permittivity. The principal indices are listed lowest first, and the birefringence is their spread.", "Tensors have x along a and y in the plane of a and b, and a Born tensor is that of the atom at its site's listed position, with a row for each direction of the field. An element's sites are numbered in the structure's order.", "The structure's stability wasn't tested in HSE06.", "The values leave out spin–orbit coupling.", "The remaining notes are on the crystal's structure and ground state.", "The gap in r²SCAN+rVV10 is typically 20 to 30% too narrow, by our tests.", "With spin–orbit coupling a gap in r²SCAN+rVV10 is usually too narrow, so it needn't be nearer the real one than the gap without."], "caution": "Some of these results are doubtful; see the notes after them.", "structure": {"cell": {"a": 7.269, "b": 12.589, "c": 7.265, "beta": 109.43}, "sites": [["Zn", "4a", 0, 0.0751, 0], ["Zn", "4a", 0.0044, 0.2396, 0.5187], ["Zn", "4a", 0.0268, 0.4165, 0.0199], ["Te", "4a", 0.3847, 0.0846, 0.1374], ["Te", "4a", 0.3854, 0.253, 0.6371], ["Se", "4a", 0.3853, 0.42, 0.1382]], "relaxed_in": "r²SCAN+rVV10", "starting_structure": "a calculated one from the Alexandria database"}, "values": {"electronic_permittivity": 6.97, "refractive_index": 2.64, "principal_refractive_indices": [2.638, 2.639, 2.643], "birefringence": 0.005, "reflectance_below_the_gap": 0.203, "electronic_polarisability_Å3_per_formula_unit": 24.9, "electronic_permittivity_tensor": [[6.97, 0, -0.01], [0, 6.97, 0], [-0.01, 0, 6.98]], "born_charges_e": [{"site": "Zn1", "mean": 2.09, "tensor": [[2.08, 0.01, 0.01], [0.01, 2.09, -0.03], [-0.01, 0.03, 2.1]]}, {"site": "Zn2", "mean": 2.0, "tensor": [[2.0, 0.03, -0.01], [0, 2.01, -0.04], [-0.01, 0.02, 1.99]]}, {"site": "Zn3", "mean": 2.01, "tensor": [[2.01, 0.02, 0.01], [-0.02, 2.01, -0.01], [0.04, 0.02, 1.99]]}, {"site": "Te1", "mean": -1.89, "tensor": [[-1.84, -0.03, -0.06], [0.02, -1.93, 0.01], [-0.07, -0.01, -1.89]]}, {"site": "Te2", "mean": -1.89, "tensor": [[-1.91, -0.05, 0.02], [-0.01, -1.87, 0.03], [0.02, -0.06, -1.89]]}, {"site": "Se", "mean": -2.32, "tensor": [[-2.35, -0.02, 0.03], [-0.02, -2.31, 0.05], [0.03, -0.04, -2.3]]}]}, "ground_state": {"method": "r²SCAN+rVV10", "program": "dft", "energy_above_hull_meV_per_atom": 13, "magnetic_order": "none"}, "notes_on_the_results": {"notes": ["The field's k-mesh was a little too coarse. So HSE06's response is corrected by two thirds of the change that r²SCAN shows from that mesh to a converged one, since HSE06's electronic permittivity changed by about that share in our tests. Uncorrected, the mean electronic permittivity is 6.87."]}, "run_times": {"this_property": ["HSE06 single point (12 atoms, 20 k-points): 29 s on 16 vCPUs (AMD EPYC).", "HSE06 DFPT permittivity and Born charges with their ground state (12 atoms, 20 k-points): 19 min on 16 vCPUs (AMD EPYC).", "HSE06 DFPT permittivity and Born charges with their ground state (12 atoms, 4×4×4 k-mesh): 26 min on 32 vCPUs (AMD EPYC).", "r²SCAN DFPT permittivity and Born charges with their ground state, 2 runs (12 atoms): 92 s (20 k-points) and 4.0 min (4×4×4 k-mesh) on 16 vCPUs (AMD EPYC).", "r²SCAN DFPT permittivity and Born charges with their ground state (12 atoms, 60 k-points, 5×5×5 k-mesh for the density and further k-points of its own for the field's response): 9.6 min on 4 vCPUs (Intel Xeon).", "Together these used 21 vCPU-hours."]}}